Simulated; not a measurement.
{"formula": "Ca3Fe2O5Br2", "space_group": "I4/mmm", "property": "relaxed structure and formation energy", "method": {"name": "r²SCAN+U+rVV10 (U = 2.5 eV on Fe)", "program": "dft", "known_error": "On oxides and halides with a U in our tests, it missed measured formation enthalpies by 0.03 eV per atom and volumes by 2% on average. Its competing phases and elements may have used any of our builds. Put on one zero, their energies agreed within 0.13 meV per atom in nine of ten, but about one magnetic run in fifty ended in another state."}, "notes": ["A learned potential took the relaxation's first steps, and DFT finished it. No distortion of lower symmetry was looked for, except any that an order of spins or orbitals brings, so the crystal may be unstable against one.", "The hull is built from a list of measured and predicted phases of these elements, in the same method. Most of those were relaxed by a learned potential and then loosely by DFT, which in a few left the potential's cell as it was.", "The energies of the metals with a U, and of O₂, F₂ and Cl₂, each have a shift that is fitted to measured formation enthalpies.", "A label such as Ca1 counts that element's sites, in the structure's order.", "Our list of phases has no other structure of this formula, so none was compared.", "Its gap is called direct or indirect in the zone of the magnetic cell, which is twice as large as the crystal's primitive cell and folds its bands.", "In our tests on oxides, the gap in r²SCAN with a U missed measured ones by 0.5 eV on average, and was about as often too wide as too narrow.", "r²SCAN+U+rVV10 can choose the wrong magnetic order, or give one to a crystal that really has none."], "values": {"formation_energy_eV_per_atom": -2.413, "energy_above_hull_meV_per_atom": 8, "band_gap_eV": 2.66, "gap_is_direct": false, "least_direct_gap_eV": 2.68, "density_g_per_cm3": 4.19, "volume_Å3_per_atom": 15.57, "magnetic_order": "antiferromagnetic", "kind_of_order_is_decided_in_this_method": true, "net_moment_μB_per_formula_unit": 0.0, "dimensions_of_bonding": 2, "is_polar": false, "nearest_neighbours_Å": {"Fe–O": 1.88, "Ca–O": 2.39, "Fe–Br": 3.03}, "neighbours": {"Ca1": "12 O (4 at 2.73 and 8 at 2.87 Å) [CaO₁₂ cuboctahedron]", "Ca2": "4 O at 2.39 Å and 4 Br at 3.06 Å", "Fe": "5 O (1 at 1.88 and 4 at 1.95 Å) and 1 Br at 3.03 Å [FeO₅Br octahedron, uneven bonds, angles 83 to 97°]", "O1": "2 Fe at 1.88 Å (180° apart) and 4 Ca at 2.73 Å", "O2": "2 Fe at 1.95 Å (166° apart) and 4 Ca (2 at 2.39 and 2 at 2.87 Å)", "Br": "1 Fe at 3.03 Å and 4 Ca at 3.06 Å"}, "shortest_distances_of_other_pairs_Å": {"Ca–Fe": 3.19, "Ca–Ca": 3.53, "Fe–Fe": 3.76}, "lowest_mixture_of_other_formulas": [{"formula": "Ca2Fe2O5", "space_group": "Pnma", "share_of_atoms": 0.5, "formation_energy_eV_per_atom": -2.457, "structure_is_from": "the Materials Project"}, {"formula": "Ca4OBr6", "space_group": "P6_3mc", "share_of_atoms": 0.306, "formation_energy_eV_per_atom": -2.496, "structure_is_by_analogy": true}, {"formula": "CaFe2O4", "space_group": "Pnma", "share_of_atoms": 0.194, "formation_energy_eV_per_atom": -2.21, "structure_is_from": "the Materials Project"}], "energy_above_that_mixture_meV_per_atom": 8}, "structure": {"cell": {"a": 3.867, "c": 24.987}, "sites": [["Ca", "2a", 0, 0, 0], ["Ca", "4e", 0, 0, 0.1412], ["Fe", "4e", 0, 0, 0.4248], ["O", "2b", 0, 0, 0.5], ["O", "8g", 0, 0.5, 0.0849], ["Br", "4e", 0, 0, 0.3037]], "relaxed_in": "r²SCAN+U+rVV10 (U = 2.5 eV on Fe)", "before_relaxation": {"source": "a calculated one from the Materials Project", "space_group": "I4/mmm", "cell": {"a": 3.916, "c": 26.295}, "sites": [["Ca", "2a", 0, 0, 0], ["Ca", "4e", 0, 0, 0.1358], ["Fe", "4e", 0, 0, 0.4273], ["O", "2b", 0, 0, 0.5], ["O", "8g", 0, 0.5, 0.0821], ["Br", "4e", 0, 0, 0.3105]]}}, "notes_on_the_results": {"notes": ["Through its 12 O, Ca1 shares faces with 6 Ca and 8 Fe, and corners with 12 Ca. Through its 4 O and 4 Br, Ca2 shares faces with 5 Ca and 4 Fe, and corners with 8 Ca. Through its 5 O and 1 Br, Fe shares faces with 8 Ca, and corners with 5 Fe (Fe–O–Fe 166 to 180°).", "The strongest bonds, judged by their lengths, form layers, and the shortest contact between those is Br–Br at 3.83 Å.", "The formation energy is relative to fcc Ca, Fe's fitted energy, O₂'s fitted energy and solid Br₂.", "Occupations of the d shells' natural orbitals, out of 1 for each spin, with U = 2.5 eV on Fe: Fe, majority 1.00 × 3, 0.98 × 2 and minority 0.29, 0.25, 0.13 × 2, 0.11."]}, "run_times": {"relaxation_and_ground_state": ["The learned potential PET-OMat, first guess at the structure, which DFT may not use (12 atoms): 9 s on 4 vCPUs (AMD EPYC).", "r²SCAN+U+rVV10 single point, 8 runs (12 atoms, spin-polarised): from 8 s (49 k-points) to 41 s (200 k-points) on 4 vCPUs, summing to 2.0 min.", "r²SCAN+U+rVV10 single point, 6 runs (24 atoms, spin-polarised, light settings): from 6 s (50 k-points) to 19 s (100 k-points) on 16 vCPUs, summing to 70 s.", "r²SCAN+U+rVV10 relaxation, 4 runs (spin-polarised): from 11 s (12 atoms, 200 k-points, 2 steps) to 25 s (12 atoms, 128 k-points, 7 steps) on 16 vCPUs, summing to 71 s.", "r²SCAN+U+rVV10 single point (12 atoms, 81 k-points, light settings): 11 s on 4 vCPUs (AMD EPYC).", "r²SCAN+U+rVV10 single point with band energies, 3 runs (24 atoms, 100 k-points, spin-polarised): from 20 s (bands at 11 k-points) to 27 s (bands at 44 k-points) on 16 vCPUs, summing to 70 s.", "Together these used 66 vCPU-minutes."]}}